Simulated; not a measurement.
{"material": "Mg₂Au on 4H-SiC(0001)", "family": "contacts to silicon carbide", "design": {"semiconductor": "4H-SiC", "face": "(0001)", "contact": "Mg2Au"}, "name": "Mg₂Au on 4H-SiC(0001)", "semiconductor": "4H-SiC", "semiconductor_face": "(0001)", "contact": "Mg2Au", "contact_structure": "relaxed from COD 1510233", "contact_space_group": "Pnma", "spin": "none, so any magnetic order is left out", "terminating_element": null, "segregated_element": null, "method": "Periodic cells of alternating semiconductor and contact, each with two interfaces and its own orientation of the contact, which takes the strain. The learned potential PET-MAD chose each cell's endings and arrangement. Our DFT code then relaxed all but the semiconductor's middle in r²SCAN (PAW, 480 eV). A barrier joins r²SCAN's Fermi level to the bulk's HSE06 band edges through the electrostatic potential in that middle, with spin–orbit coupling in the valence edge. It is the named face's, and the interface energy is the mean of that face's and the opposite one's. The interface energy is against the bulk semiconductor and the strained contact, whose strain energy is the learned potential's, at the chemical potentials given, which are in the middle of any range that is left free, and against the pure element for any added atoms. That with no reservoir has each cell at the potentials that favour it least, of those that the two crystals allow. A relaxation has settled once its forces are under 0.12 eV/Å and the next step promises under 0.03 eV, or once they are under 0.35 eV/Å and two steps have gained under 0.03 eV.", "check_against_measurements": {"summary": "This method failed its comparison with measurements on such contacts. Against 8 published barriers of cleanly laid or reacted contacts on bare 6H-SiC, it was 0.39 eV off (root mean square), and 0.18 eV too high on average. Seven more, on oxygen-covered 3C-SiC, were 0.71 eV too low. Over all 15, the difference between two contacts was 0.51 eV off, which is worse than the 0.41 eV of predicting none, and had the right sign in only 12 of 23 pairs that differ by 0.2 eV or more. Most compounds, and interface energies, are unchecked. The calculated gaps are 0.11 to 0.14 eV under the measured ones in Hara's thesis (Kyoto University). So these values are this method's, and aren't known to be a real contact's.", "properties": {}}, "notes": ["with one cell, the barrier is that of the arrangement found, and another search could give a different one", "on this polar face the barrier is rough, as the potential's slope in the semiconductor's middle is followed in a straight line to the face", "every interface is clean and at 0 K; the search lets the outer 3 to 4 Å of each crystal mix, which for a reactive metal can take up most or all of the contact, as that may be only 11 Å thick", "the search is short and can miss the lowest arrangement, and the barriers have no image lowering or band bending", "the k-mesh is shifted to leave out the zone's centre, so states at a band's very edge aren't sampled; a negative barrier means that the Fermi level lies in the band, and its size is rough", "VASP supplied the band edges' small steps from the k-mesh to the true extrema, and the spin–orbit shift", "the search could add or remove outer atoms, so the element that meets the contact needn't be the one that usually ends this face"], "electron_barrier_eV": 1.19, "hole_barrier_eV": 1.95, "hse06_band_gap_eV": 3.14, "interface_energy_J_per_m2": 1.65, "interface_energy_with_no_reservoir_J_per_m2": 1.77, "values_are": "means over the cells", "cells_without_a_result": 0, "barrier_standard_error_eV": 0.27, "barrier_standard_error_is": "from the 0.27 eV by which such a contact's cells usually scatter", "chemical_potentials_against_the_elements_eV": {"Si": -0.36, "C": -0.36, "Mg": -0.39, "Au": -0.78}, "cells": [{"contact_face": "(100)", "contact_strains_percent": [3.4, -4.8], "area_angstrom2": 73.7, "formula": "C81Au16Mg35Si81", "electron_barrier_eV": 1.19, "hole_barrier_eV": 1.95, "interface_energy_J_per_m2": 1.65, "rough_electron_barrier_at_the_opposite_face_eV": 1.05, "k_mesh": [4, 4, 1], "largest_force_eV_per_angstrom": 0.071, "relaxation_settled": true, "thickest_mixed_layer_angstrom": 0.0, "contact_atoms": 51, "contact_atoms_over_3.6_angstrom_from_the_semiconductors": 34, "structure_from_the_learned_potential": {"lattice_angstrom": [[9.227, 0.0, 0.0], [-4.614, 7.991, 0.0], [-3.059, -1.786, 35.705]], "species": ["Mg", "Mg", "Au", "Au", "Au", "Au", "Mg", "Mg", "Mg", "Mg", "Mg", "Mg", "Mg", "Mg", "Mg", "C", "C", "C", "C", "C", "C", "C", "C", "C", "Si", "Si", "Si", "Si", "Si", "Si", "Si", "Si", "Si", "C", "C", "C", "C", "C", "C", "C", "C", "C", "Si", "Si", "Si", "Si", "Si", "Si", "Si", "Si", "Si", "C", "C", "C", "C", "C", "C", "C", "C", "C", "Si", "Si", "Si", "Si", "Si", "Si", "Si", "Si", "Si", "C", "C", "C", "C", "C", "C", "C", "C", "C", "Si", "Si", "Si", "Si", "Si", "Si", "Si", "Si", "Si", "C", "C", "C", "C", "C", "C", "C", "C", "C", "Si", "Si", "Si", "Si", "Si", "Si", "Si", "Si", "Si", "C", "C", "C", "C", "C", "C", "C", "C", "C", "Si", "Si", "Si", "Si", "Si", "Si", "Si", "Si", "Si", "C", "C", "C", "C", "C", "C", "C", "C", "C", "Si", "Si", "Si", "Si", "Si", "Si", "Si", "Si", "Si", "C", "C", "C", "C", "C", "C", "C", "C", "C", "Si", "Si", "Si", "Si", "Si", "Si", "Si", "Si", "Si", "C", "C", "C", "C", "C", "C", "C", "C", "C", "Si", "Si", "Si", "Si", "Si", "Si", "Si", "Si", "Si", "Au", "Au", "Au", "Mg", "Mg", "Mg", "Mg", "Au", "Mg", "Mg", "Mg", "Mg", "Mg", "Mg", "Au", "Au", "Au", "Au", "Mg", "Mg", "Mg", "Mg", "Mg", "Mg", "Mg", "Mg", "Au", "Au", "Au", "Au", "Mg", "Mg", "Mg", "Mg", "Mg", "Mg"], "cartesian_positions_angstrom": [[2.022, 2.469, -14.523], [7.211, 2.464, -14.521], [-2.259, 7.732, -14.143], [2.267, 7.729, -14.144], [0.015, 4.766, -14.186], [4.619, 3.514, -14.11], [4.617, 6.234, -12.964], [4.616, 0.946, -12.312], [-1.513, 6.175, -12.071], [1.515, 6.175, -12.07], [1.526, 0.852, -11.924], [7.701, 0.851, -11.922], [3.087, 3.603, -11.936], [6.141, 3.603, -11.933], [0.0, 3.497, -11.941], [-1.536, 7.989, -10.449], [1.532, 7.988, -10.45], [4.612, 2.664, -10.434], [-3.053, 5.314, -10.447], [3.049, 5.314, -10.447], [-0.002, 0.013, -10.441], [-0.002, 5.325, -10.418], [-1.539, 2.66, -10.414], [1.534, 2.66, -10.414], [-0.002, 7.115, -9.775], [-3.089, 7.08, -9.794], [3.087, 7.08, -9.794], [3.095, 1.762, -9.758], [6.129, 1.761, -9.758], [4.612, 4.469, -9.784], [-1.533, 4.447, -9.732], [1.53, 4.446, -9.732], [-0.002, 1.768, -9.721], [-0.0, 7.104, -7.887], [-3.077, 7.1, -7.899], [3.076, 7.099, -7.899], [3.076, 1.772, -7.88], [6.15, 1.772, -7.88], [4.614, 4.442, -7.895], [1.535, 4.436, -7.864], [-1.535, 4.435, -7.863], [0.0, 1.775, -7.859], [1.538, 6.218, -7.245], [-1.538, 6.218, -7.245], [4.614, 0.884, -7.239], [1.542, 0.879, -7.241], [6.148, 3.55, -7.243], [3.08, 3.55, -7.244], [4.614, 6.215, -7.249], [7.686, 0.879, -7.242], [0.0, 3.55, -7.222], [1.538, 6.216, -5.354], [4.614, 0.887, -5.35], [3.077, 3.551, -5.354], [4.613, 6.216, -5.356], [7.688, 0.886, -5.352], [6.15, 3.551, -5.353], [-1.539, 6.216, -5.354], [1.539, 0.886, -5.352], [-0.0, 3.55, -5.341], [3.075, 7.102, -4.723], [6.15, 1.775, -4.723], [4.613, 4.44, -4.723], [-3.076, 7.102, -4.723], [-0.001, 1.772, -4.722], [-1.54, 4.44, -4.722], [-0.001, 7.102, -4.723], [3.076, 1.775, -4.722], [1.539, 4.44, -4.722], [3.076, 7.103, -2.836], [6.152, 1.776, -2.836], [4.614, 4.44, -2.836], [-3.076, 7.103, -2.836], [0.0, 1.776, -2.836], [-1.538, 4.44, -2.836], [0.0, 7.103, -2.836], [3.076, 1.776, -2.836], [1.538, 4.44, -2.836], [0.0, 0.0, -2.205], [7.69, 2.664, -2.205], [6.152, 5.327, -2.205], [-1.538, 7.991, -2.205], [1.538, 2.664, -2.205], [0.0, 5.327, -2.205], [1.538, 7.991, -2.205], [4.614, 2.664, -2.205], [3.076, 5.327, -2.205], [0.0, 0.0, -0.312], [7.69, 2.664, -0.312], [6.152, 5.327, -0.312], [-1.538, 7.991, -0.312], [1.538, 2.664, -0.312], [0.0, 5.327, -0.312], [1.538, 7.991, -0.312], [4.614, 2.664, -0.312], [3.076, 5.327, -0.312], [3.076, 7.103, 0.312], [6.152, 1.776, 0.312], [4.614, 4.44, 0.312], [-3.076, 7.103, 0.312], [0.0, 1.776, 0.312], [-1.538, 4.44, 0.312], [0.0, 7.103, 0.312], [3.076, 1.776, 0.312], [1.538, 4.44, 0.312], [3.076, 7.103, 2.199], [6.152, 1.776, 2.199], [4.614, 4.44, 2.199], [-3.076, 7.103, 2.199], [0.0, 1.776, 2.199], [-1.538, 4.44, 2.199], [0.0, 7.103, 2.199], [3.076, 1.776, 2.199], [1.538, 4.44, 2.199], [1.538, 6.215, 2.83], [4.614, 0.888, 2.83], [3.076, 3.552, 2.83], [4.614, 6.215, 2.83], [7.69, 0.888, 2.83], [6.152, 3.552, 2.83], [-1.538, 6.215, 2.83], [1.538, 0.888, 2.83], [0.0, 3.552, 2.83], [1.538, 6.211, 4.732], [4.613, 0.889, 4.734], [3.071, 3.556, 4.732], [4.61, 6.214, 4.721], [7.692, 0.889, 4.734], [6.152, 3.555, 4.734], [-1.534, 6.215, 4.722], [1.539, 0.894, 4.722], [0.006, 3.556, 4.732], [3.073, 7.098, 5.347], [6.152, 1.778, 5.352], [4.606, 4.441, 5.347], [-3.076, 7.105, 5.316], [0.005, 1.784, 5.348], [-1.53, 4.442, 5.347], [0.003, 7.098, 5.347], [3.072, 1.784, 5.348], [1.538, 4.441, 5.375], [-3.074, 7.103, 7.188], [6.152, 1.779, 7.25], [3.074, 7.094, 7.244], [0.01, 1.787, 7.245], [0.004, 7.094, 7.245], [3.068, 1.786, 7.245], [4.603, 4.442, 7.245], [-1.524, 4.441, 7.246], [1.54, 4.44, 7.3], [-4.605, 7.99, 7.812], [-3.075, 5.333, 7.812], [-1.545, 7.99, 7.815], [1.539, 7.989, 7.865], [4.608, 2.666, 7.872], [-1.53, 2.666, 7.873], [3.081, 5.332, 7.917], [-0.002, 5.332, 7.918], [1.539, 2.66, 7.924], [-4.598, 7.988, 9.679], [-3.076, 5.336, 9.68], [-1.556, 7.987, 9.683], [1.539, 7.992, 9.767], [4.604, 2.664, 9.778], [-1.53, 2.662, 9.778], [1.537, 2.652, 9.877], [3.086, 5.338, 9.874], [-0.014, 5.339, 9.876], [-3.078, 7.098, 10.315], [6.149, 1.778, 10.394], [-0.025, 7.18, 10.409], [3.102, 7.178, 10.409], [4.683, 4.428, 10.413], [-1.607, 4.427, 10.414], [3.109, 1.72, 10.44], [-0.033, 1.719, 10.439], [1.538, 4.439, 10.534], [8.45, 0.46, 12.641], [3.9, 0.464, 12.645], [6.172, 4.397, 12.65], [-0.709, 5.761, 12.752], [3.825, 5.761, 12.757], [1.557, 1.76, 13.036], [6.178, 1.768, 13.111], [1.556, 4.418, 13.046], [-3.054, 6.902, 14.107], [1.557, 7.028, 14.12], [3.932, 3.263, 14.256], [-0.813, 3.269, 14.26], [8.486, 0.481, 15.433], [3.863, 0.483, 15.437], [3.9, 5.809, 15.637], [-0.779, 5.811, 15.639], [6.176, 1.82, 15.852], [1.56, 1.812, 15.845], [6.174, 4.466, 16.141], [1.56, 4.483, 15.869], [1.56, 7.247, 17.172], [-3.056, 7.27, 17.127], [-0.733, 2.926, 17.322], [3.852, 2.926, 17.322], [3.904, 5.719, 18.442], [-0.785, 5.72, 18.44], [8.443, 0.378, 18.499], [3.901, 0.378, 18.501], [6.175, 4.439, 18.978], [1.561, 4.357, 18.604], [6.171, 1.758, 18.995], [1.559, 1.699, 18.871], [1.56, 6.533, 20.288], [-3.055, 6.98, 20.267], [-0.467, 3.492, 20.488], [3.594, 3.491, 20.491]]}, "structure_relaxed_in_r2scan": {"lattice_angstrom": [[9.227, 0.0, 0.0], [-4.614, 7.991, 0.0], [-3.089, -1.837, 35.619]], "species": ["Mg", "Mg", "Au", "Au", "Au", "Au", "Mg", "Mg", "Mg", "Mg", "Mg", "Mg", "Mg", "Mg", "Mg", "C", "C", "C", "C", "C", "C", "C", "C", "C", "Si", "Si", "Si", "Si", "Si", "Si", "Si", "Si", "Si", "C", "C", "C", "C", "C", "C", "C", "C", "C", "Si", "Si", "Si", "Si", "Si", "Si", "Si", "Si", "Si", "C", "C", "C", "C", "C", "C", "C", "C", "C", "Si", "Si", "Si", "Si", "Si", "Si", "Si", "Si", "Si", "C", "C", "C", "C", "C", "C", "C", "C", "C", "Si", "Si", "Si", "Si", "Si", "Si", "Si", "Si", "Si", "C", "C", "C", "C", "C", "C", "C", "C", "C", "Si", "Si", "Si", "Si", "Si", "Si", "Si", "Si", "Si", "C", "C", "C", "C", "C", "C", "C", "C", "C", "Si", "Si", "Si", "Si", "Si", "Si", "Si", "Si", "Si", "C", "C", "C", "C", "C", "C", "C", "C", "C", "Si", "Si", "Si", "Si", "Si", "Si", "Si", "Si", "Si", "C", "C", "C", "C", "C", "C", "C", "C", "C", "Si", "Si", "Si", "Si", "Si", "Si", "Si", "Si", "Si", "C", "C", "C", "C", "C", "C", "C", "C", "C", "Si", "Si", "Si", "Si", "Si", "Si", "Si", "Si", "Si", "Au", "Au", "Au", "Mg", "Mg", "Mg", "Mg", "Au", "Mg", "Mg", "Mg", "Mg", "Mg", "Mg", "Au", "Au", "Au", "Au", "Mg", "Mg", "Mg", "Mg", "Mg", "Mg", "Mg", "Mg", "Au", "Au", "Au", "Au", "Mg", "Mg", "Mg", "Mg", "Mg", "Mg"], "cartesian_positions_angstrom": [[2.052, 2.501, -14.522], [7.257, 2.504, -14.479], [-2.193, 7.766, -14.169], [2.252, 7.736, -14.18], [0.056, 4.809, -14.174], [4.635, 3.57, -14.14], [4.642, 6.237, -13.205], [4.614, 0.947, -12.352], [-1.534, 6.17, -12.077], [1.546, 6.168, -12.086], [1.519, 0.819, -11.935], [7.715, 0.82, -11.942], [3.108, 3.632, -11.945], [6.126, 3.626, -11.934], [-0.001, 3.502, -11.957], [-1.54, 7.987, -10.44], [1.534, 7.986, -10.447], [4.611, 2.665, -10.436], [-3.05, 5.311, -10.424], [3.042, 5.309, -10.427], [-0.002, 0.02, -10.42], [-0.004, 5.326, -10.406], [-1.539, 2.663, -10.412], [1.532, 2.661, -10.418], [-0.003, 7.112, -9.781], [-3.092, 7.079, -9.791], [3.088, 7.078, -9.795], [3.09, 1.763, -9.77], [6.134, 1.762, -9.77], [4.61, 4.469, -9.78], [-1.533, 4.446, -9.73], [1.528, 4.444, -9.734], [-0.003, 1.77, -9.727], [-0.001, 7.105, -7.883], [-3.079, 7.098, -7.889], [3.075, 7.098, -7.892], [3.074, 1.774, -7.88], [6.149, 1.772, -7.881], [4.612, 4.441, -7.885], [1.531, 4.433, -7.858], [-1.535, 4.434, -7.855], [-0.001, 1.778, -7.856], [1.536, 6.217, -7.246], [-1.539, 6.218, -7.245], [4.612, 0.885, -7.244], [1.54, 0.881, -7.244], [6.148, 3.549, -7.244], [3.077, 3.55, -7.244], [4.612, 6.215, -7.248], [7.686, 0.881, -7.246], [-0.002, 3.55, -7.221], [1.538, 6.216, -5.351], [4.613, 0.887, -5.351], [3.076, 3.55, -5.35], [4.613, 6.214, -5.352], [7.687, 0.885, -5.352], [6.15, 3.55, -5.35], [-1.539, 6.216, -5.351], [1.539, 0.886, -5.35], [-0.0, 3.55, -5.337], [3.075, 7.102, -4.724], [6.15, 1.774, -4.724], [4.613, 4.439, -4.724], [-3.076, 7.102, -4.724], [-0.001, 1.772, -4.722], [-1.54, 4.44, -4.722], [-0.001, 7.103, -4.724], [3.076, 1.775, -4.724], [1.539, 4.44, -4.722], [3.076, 7.103, -2.836], [6.152, 1.776, -2.836], [4.614, 4.44, -2.836], [-3.076, 7.103, -2.836], [0.0, 1.776, -2.836], [-1.538, 4.44, -2.836], [0.0, 7.103, -2.836], [3.076, 1.776, -2.836], [1.538, 4.44, -2.836], [0.0, 0.0, -2.205], [7.69, 2.664, -2.205], [6.152, 5.327, -2.205], [-1.538, 7.991, -2.205], [1.538, 2.664, -2.205], [0.0, 5.327, -2.205], [1.538, 7.991, -2.205], [4.614, 2.664, -2.205], [3.076, 5.327, -2.205], [0.0, 0.0, -0.312], [7.69, 2.664, -0.312], [6.152, 5.327, -0.312], [-1.538, 7.991, -0.312], [1.538, 2.664, -0.312], [0.0, 5.327, -0.312], [1.538, 7.991, -0.312], [4.614, 2.664, -0.312], [3.076, 5.327, -0.312], [3.076, 7.103, 0.312], [6.152, 1.776, 0.312], [4.614, 4.44, 0.312], [-3.076, 7.103, 0.312], [0.0, 1.776, 0.312], [-1.538, 4.44, 0.312], [0.0, 7.103, 0.312], [3.076, 1.776, 0.312], [1.538, 4.44, 0.312], [3.076, 7.103, 2.199], [6.152, 1.776, 2.199], [4.614, 4.44, 2.199], [-3.076, 7.103, 2.199], [0.0, 1.776, 2.199], [-1.538, 4.44, 2.199], [0.0, 7.103, 2.199], [3.076, 1.776, 2.199], [1.538, 4.44, 2.199], [1.538, 6.215, 2.83], [4.614, 0.888, 2.83], [3.076, 3.552, 2.83], [4.614, 6.215, 2.83], [7.69, 0.888, 2.83], [6.152, 3.552, 2.83], [-1.538, 6.215, 2.83], [1.538, 0.888, 2.83], [0.0, 3.552, 2.83], [1.54, 6.208, 4.731], [4.614, 0.887, 4.733], [3.072, 3.553, 4.73], [4.611, 6.211, 4.718], [7.693, 0.887, 4.733], [6.154, 3.552, 4.732], [-1.531, 6.211, 4.717], [1.54, 0.892, 4.718], [0.008, 3.554, 4.73], [3.076, 7.096, 5.351], [6.153, 1.776, 5.358], [4.608, 4.438, 5.352], [-3.073, 7.102, 5.316], [0.007, 1.781, 5.352], [-1.528, 4.439, 5.351], [0.004, 7.096, 5.352], [3.073, 1.781, 5.353], [1.54, 4.438, 5.38], [-3.073, 7.101, 7.181], [6.154, 1.776, 7.254], [3.076, 7.092, 7.243], [0.012, 1.782, 7.244], [0.005, 7.093, 7.245], [3.071, 1.782, 7.248], [4.606, 4.437, 7.245], [-1.525, 4.438, 7.243], [1.542, 4.438, 7.304], [-4.601, 7.985, 7.819], [-3.073, 5.334, 7.815], [-1.546, 7.985, 7.822], [1.541, 7.986, 7.876], [4.611, 2.662, 7.884], [-1.529, 2.662, 7.88], [3.085, 5.329, 7.925], [-0.002, 5.328, 7.923], [1.54, 2.657, 7.932], [-4.594, 7.981, 9.685], [-3.074, 5.339, 9.68], [-1.558, 7.983, 9.692], [1.54, 7.988, 9.77], [4.612, 2.659, 9.788], [-1.529, 2.661, 9.779], [1.539, 2.651, 9.9], [3.091, 5.333, 9.887], [-0.009, 5.333, 9.879], [-3.078, 7.094, 10.338], [6.159, 1.77, 10.439], [-0.022, 7.174, 10.41], [3.101, 7.175, 10.412], [4.692, 4.422, 10.412], [-1.608, 4.423, 10.409], [3.118, 1.718, 10.436], [-0.04, 1.715, 10.433], [1.538, 4.443, 10.573], [8.453, 0.462, 12.589], [3.863, 0.45, 12.6], [6.163, 4.416, 12.604], [-0.694, 5.746, 12.705], [3.806, 5.76, 12.721], [1.549, 1.776, 12.951], [6.161, 1.774, 13.059], [1.556, 4.418, 13.081], [-3.05, 6.972, 13.982], [1.547, 7.046, 14.105], [3.873, 3.23, 14.188], [-0.78, 3.238, 14.201], [8.496, 0.475, 15.446], [3.853, 0.47, 15.456], [3.895, 5.801, 15.537], [-0.753, 5.79, 15.518], [6.18, 1.806, 15.76], [1.573, 1.83, 15.753], [6.176, 4.476, 15.95], [1.566, 4.489, 15.879], [1.54, 7.276, 17.152], [-3.068, 7.26, 17.041], [-0.771, 2.96, 17.234], [3.891, 2.956, 17.251], [3.884, 5.756, 18.361], [-0.809, 5.75, 18.352], [8.432, 0.417, 18.42], [3.849, 0.409, 18.474], [6.148, 4.45, 18.886], [1.535, 4.414, 18.59], [6.154, 1.762, 18.944], [1.53, 1.754, 18.725], [1.553, 6.587, 20.237], [-3.062, 7.031, 20.158], [-0.536, 3.45, 20.358], [3.64, 3.457, 20.385]]}}], "notes_on_the_results": {"notes": ["the search could add or remove atoms at the chemical potentials given, as if from a reservoir, and the interface energy includes what that gained; had the two crystals been their only source, with pure elements left over, the same cells would give 1.77 J/m², or less if those elements reacted in turn"]}, "run_times": ["structure search with the learned potential PET-MAD (213 atoms): 1,259 s on 16 vCPUs (AMD EPYC).", "r²SCAN relaxation in our DFT code (213 atoms): 235 s on 16 vCPUs (Intel Xeon).", "r²SCAN single point in our DFT code (213 atoms): 746 s on 16 vCPUs (AMD EPYC)."]}